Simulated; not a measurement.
{"formula": "Zr2Ti", "space_group": "Pnma", "property": "plasma frequency and Fermi velocity", "method": {"name": "r²SCAN", "program": "The DFT code and BoltzTraP2 26.3.1", "known_error": "In our tests on 28 metals, its plasma frequencies missed the measured ones by 13% in the median and were mostly too high, most of all in the magnets Fe and FeSn, at 1.7 and 2.6 times the measured."}, "notes": ["BoltzTraP2 interpolated the bands from 930 irreducible k-points. The sums over the Fermi surface are at 300 K, without spin–orbit coupling. The plasma frequency is Drude's, unscreened. All electrons are taken to have one mean free path λ, which isn't calculated. Correlations that make electrons heavier are left out."], "caution": "The crystal's structure or ground state is in some doubt; see the notes after the results.", "values": {"plasma_frequency_eV": 2.33, "rms_fermi_velocity_1e5_m_per_s": 2.15, "resistivity_times_mean_free_path_1e-16_ohm_m2": 21.1, "lowest_plasma_frequency_eV": 2.03, "highest_plasma_frequency_eV": 2.62, "resistivity_times_mean_free_path_along_best_axis_1e-16_ohm_m2": 18.2, "resistivity_times_mean_free_path_along_worst_axis_1e-16_ohm_m2": 26.8}, "structure": {"cell": {"a": 8.51, "b": 3.105, "c": 9.759}, "sites": [["Zr", "4c", 0.0639, 0.25, 0.1355], ["Zr", "4c", 0.1061, 0.25, 0.6098], ["Ti", "4c", 0.2519, 0.25, 0.8747]], "relaxed_in": "r²SCAN", "starting_structure": "a calculated one from the Open Quantum Materials Database"}, "ground_state": {"method": "r²SCAN", "program": "dft", "energy_above_hull_meV_per_atom": 57, "magnetic_order": "none"}, "notes_on_the_results": {"notes": ["The plasma frequency is 2.62 eV along b, 2.29 along a and 2.03 along c, with a root mean square of 2.33. On their own k-mesh, these sums have 0.96 states per eV and atom at the Fermi level.", "The resistivity times λ is 18.2 × 10⁻¹⁶ Ω m² along b, 19.9 along a and 26.8 along c, with a harmonic mean of 21.1.", "The remaining notes are on the crystal's structure and ground state.", "Another structure of this formula, one from OQMD in space group Cmcm, lies 14 meV per atom below the crystal."]}, "run_times": {"this_property": ["r²SCAN single point with band energies, 7 runs (12 atoms, 180 k-points): from 12 s (bands at 66 k-points) to 50 s (bands at 153 k-points) on 16 vCPUs, summing to 3.1 min.", "BoltzTraP2, band interpolation and Boltzmann transport, 4 runs (12 atoms): from 3 s (13 bands, 66 irreducible k-points) to 7 s (13 bands, 930 irreducible k-points) on 4 vCPUs (AMD EPYC), summing to 17 s.", "Together these used 52 vCPU-minutes."]}}